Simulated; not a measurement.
{"formula": "Ba4Hf3O10", "space_group": "I4/mmm", "property": "point defect", "of": {"defect": "Cl on O's site", "site": ["O", "4e", 0, 0, 0.2082]}, "method": {"name": "HSE06 supercell at one k-point, with the atoms held where r²SCAN left them after a search in PBEsol, and corrected for its size", "program": "VASP 6.6.1, with our DFT code for the band gap and the permittivities, and pydefect 0.10.1 for the correction", "known_error": "Twenty donors' levels were 0.13 eV from measured ones on average, but the eight deeper than 0.1 eV were 0.3 off and the worst 1.2."}, "notes": ["Only the nearest neighbours are listed, so longer bonds may be left out.", "The remaining notes are on the crystal's structure and ground state.", "The gap in r²SCAN is typically 20 to 30% too narrow, by our tests."], "caution": "Some of these results are doubtful; see the notes after them.", "values": {"host_band_gap_eV": 5.19, "stable_charges": [1, 0], "transition_levels": [{"charges": "+1/0", "above_valence_band_eV": null, "below_conduction_band_eV": null}]}, "structure": {"cell": {"a": 4.175, "c": 30.163}, "sites": [["Ba", "4e", 0, 0, 0.2963], ["Ba", "4e", 0, 0, 0.4312], ["Hf", "2a", 0, 0, 0], ["Hf", "4e", 0, 0, 0.1394], ["O", "4c", 0, 0.5, 0], ["O", "4e", 0, 0, 0.0693], ["O", "4e", 0, 0, 0.2082], ["O", "8g", 0, 0.5, 0.1386]], "relaxed_in": "r²SCAN", "starting_structure": "a calculated one from the Alexandria database"}, "ground_state": {"method": "r²SCAN", "program": "our DFT code", "energy_above_hull_meV_per_atom": 0, "magnetic_order": "none"}, "notes_on_the_results": {"notes": ["Charges from +1 to −1 were calculated, in a supercell of 85 atoms whose images lie 9.3 Å apart. There, at one mean-value k-point, away from Γ, VASP relaxed eight defect structures with PBEsol, and then, with r²SCAN, the best at each charge that the defect held. A relaxation stops, often at its first step in the second functional, once it is predicted to gain under 4 meV more in the first or 8 meV in the second, and that gain is counted. One that runs out of steps may have up to 50 meV left. The size correction (after Kumagai and Oba) uses a static permittivity of 24 to 35 by axis. Of three sites it is on the one that is lowest at a charge of +1, by 1.14 and 1.55 eV in PBEsol. Its other charges were started only there, and on another site its levels may differ. Of the four sites that O has, only three were calculated.", "VASP then ran HSE06 on three of the defect's structures and on the perfect cell, with the atoms held. Those are the states that were stable in r²SCAN or might become so, and the hybrid hasn't tested any other charge. The valence-band top is the perfect cell's highest level, moved by r²SCAN's step from its k-point to the true top, and the gap of 5.2 eV is HSE06's by our DFT code. These values leave out spin–orbit coupling, which narrows the ground state's gap by 0.04 eV.", "A carrier is widely spread in the hybrid. In so small a cell its exchange with itself and the size correction then make its level too deep, so that isn't settled.", "A charge of −1 isn't counted, since its last carriers are probably the band's own, which only so small a cell holds near the defect.", "As the Fermi level rises through the gap, the defect's charge seems to go from +1 to 0, then −1. (+1/0) isn't settled, and came out 5.03 eV above the valence-band top and 0.16 eV below the conduction-band bottom. (0/−1) isn't settled, and came out 5.08 eV above the valence-band top and 0.11 eV below the conduction-band bottom.", "Counting from the valence-band top, the study from r²SCAN's energies, in the same gap, has (+1/0) shallow, under 0.01 eV from the conduction-band bottom by a hydrogen-like model.", "At a charge of +1, it has 1 Hf at 2.57 Å, 5 Ba at 2.79 to 3.11 Å and 4 O at 3.11 Å, where O had 1 Hf at 2.08 Å, 5 Ba at 2.66 to 2.96 Å and 4 O at 2.96 Å, and lies 0.3 Å off the site. At a charge of 0, with one unpaired electron, it has 1 Hf at 2.55 Å, 5 Ba at 2.78 to 3.11 Å and 2 O at 3.11 Å, where O had 1 Hf at 2.08 Å, 5 Ba at 2.66 to 2.96 Å and 2 O at 2.96 Å. At a charge of −1, it has 1 Hf at 2.54 Å and 5 Ba at 2.81 to 3.11 Å, where O had 1 Hf at 2.08 Å and 5 Ba at 2.66 to 2.96 Å.", "At a charge of 0 and −1 a carrier has a wide orbital, which in so small a cell gains up to 0.10 eV too much by exchange with itself, so it may be bound that much less.", "At a charge of −1 the extra electrons spread widely from each of the search's usual starting structures that settled in PBEsol, whose conduction band lies too low. So two distorted starting structures were relaxed again at a k-point where that band lies 0.46 eV higher. None gave a settled structure with those electrons localised in the gap. A DX centre isn't ruled out.", "HSE06 often makes so wide a gap too narrow, by a few tenths of an eV or, in the widest, by over 2 eV, so levels may lie further from one edge or both than is given, and one just inside the true gap may be missed."]}, "run_times": {"this_property": ["Our DFT code, r²SCAN single point (17 atoms, 49 k-points): 12 s on 4 vCPUs (AMD EPYC).", "Our DFT code, HSE06 single point with band energies (17 atoms, 25 k-points, bands at 3 k-points): 51 s on 16 vCPUs (AMD EPYC).", "Our DFT code, r²SCAN single point with band energies (17 atoms, 81 k-points, bands at 4 k-points): 15 s on 4 vCPUs (AMD EPYC).", "Our DFT code, r²SCAN DFPT Γ-point phonons, permittivity and Born charges with their ground state (17 atoms, 49 k-points, further k-points of its own for the field's response): 48 s on 16 vCPUs (AMD EPYC).", "pydefect, finite-size charge corrections, 11 runs: 2 to 4 s each on 4 vCPUs (AMD EPYC), summing to 29 s.", "Its runs, timed or not, include those on the perfect crystal, and the semilocal search for the defect's structures."]}}